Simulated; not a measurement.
{"formula": "LaYMgIn", "space_group": "F-43m", "property": "plasma frequency and Fermi velocity", "method": {"name": "r²SCAN", "program": "The DFT code and BoltzTraP2 26.3.1", "known_error": "In our tests on 28 metals, its plasma frequencies missed the measured ones by 13% in the median and were mostly too high, most of all in the magnets Fe and FeSn, at 1.7 and 2.6 times the measured."}, "notes": ["BoltzTraP2 interpolated the bands from 72 irreducible k-points. The sums over the Fermi surface are at 300 K, without spin–orbit coupling. The plasma frequency is Drude's, unscreened. All electrons are taken to have one mean free path λ, which isn't calculated. Correlations that make electrons heavier are left out."], "values": {"plasma_frequency_eV": 2.55, "rms_fermi_velocity_1e5_m_per_s": 3.13, "resistivity_times_mean_free_path_1e-16_ohm_m2": 25.4}, "structure": {"cell": {"a": 7.727}, "sites": [["La", "4a", 0, 0, 0], ["Y", "4b", 0.5, 0.5, 0.5], ["Mg", "4c", 0.25, 0.25, 0.25], ["In", "4d", 0.75, 0.75, 0.75]], "relaxed_in": "r²SCAN", "starting_structure": "a calculated one from the Alexandria database"}, "ground_state": {"method": "r²SCAN", "program": "dft", "energy_above_hull_meV_per_atom": 13, "magnetic_order": "none"}, "notes_on_the_results": {"notes": ["On their own k-mesh, these sums have 0.73 states per eV and atom at the Fermi level."]}, "run_times": {"this_property": ["r²SCAN single point with band energies, 3 runs (4 atoms, 7×7×7 k-mesh): from 6 s (bands at 35 k-points) to 17 s (bands at 320 k-points) on 4 vCPUs (AMD EPYC), summing to 31 s.", "BoltzTraP2, band interpolation and Boltzmann transport, 2 runs (4 atoms, 3 bands): 4 s (35 irreducible k-points) and 7 s (72 irreducible k-points) on 4 vCPUs (AMD EPYC).", "Together these used 2.8 vCPU-minutes."]}}